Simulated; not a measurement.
{"step": "SiH2I2* → SiH2I* + I*", "covered_by": "Si*, 18 in the cell, or 11.8 a nm²", "face": "TaSi₂(10-12)", "about": "Part of a network of reactions for the thermal atomic layer deposition of TaSi2 on itself. The slab was cut from the crystal at rev-vdW-DF2's lattice (a = 4.800, c = 6.586 Å), and is 7.6 Å thick, with its lowest 52% of atoms held and Si outermost. In rev-vdW-DF2 it had the lowest surface energy of 24 endings of 6 low-index faces that aren't polar, each in its smallest cell, at chemical potentials midway between those of the film's equilibria with its two neighbouring solids. In rev-vdW-DF2's tests of this slab with Cl, CO and an adatom, a finer k-mesh than the energies' moved an energy of adsorption by up to 0.009 eV (0.6%), a wider cell (where the site was the same) by 0.01 eV (0.7%), and more held layers by 0.06 eV (3.8%), where the percentages are of those energies' mean size.", "method": "Plane-wave PAW DFT in our DFT code. rev-vdW-DF2 made the structures and vibrations, from starts that learned potentials proposed, and r²SCAN+rVV10, optB88-vdW and RPBE are single points on those structures. optB88-vdW is close kin to rev-vdW-DF2, so their agreement shows little. RPBE has no dispersion, so it binds large fragments too weakly, to the slab and to each other. A star marks what is adsorbed. Energies are electronic, with no zero-point energy unless they say so. PET-MAD ran with D3 dispersion. The slab is Ta27Si60, with its lowest 45 atoms held, in a cell of 1.53 nm² by 27.5 Å, with a dipole correction. Its k-mesh is 2×2 shifted for structures and 3×3 shifted for energies, which are extrapolated from a Gaussian smearing of 0.2 eV. Each energy had a search for lower electronic states. rev-vdW-DF2's also tested for a magnet, and the other methods have spin only where it found one. In a bond or a structure the slab's atoms are marked (s) and the layer's (l), and z is from the slab's highest atom under the layer alone. Atoms count as bonded within 1.22 times the sum of their covalent radii plus 0.1 Å, and hollows of different stacking aren't told apart. Wavenumbers are with the slab held still, so by the reduced mass the stretch of a bond to one of its atoms is too low, by up to about half where that atom is much the lighter. The layer is held still too, so the stretch of a heavy atom's bond to one of its light atoms can be several times too low. The layer serves as the surface. Its atoms stay near their places in the lowest arrangement found in which all touch the slab, and none of the slab's moves by over about 1.8 Å. Each energy is taken against that layer alone. Whatever the equation names is added to the whole layer. Whether such a layer would form, or last at a process's temperature, isn't tested here. Each reactant and product is at its lowest found, in a cell of its own with the whole layer. But SiH2I2* was sought by landing the free molecule, so a lower form may lie behind a barrier. A path may pass through such a form, and the values still count from the given one.", "the_layer_alone_in_rev-vdW-DF2": {"copies_by_their_bonds": {"Si to 1 Si and 1 Ta": 5, "Si to 3 Si and 1 Ta": 4, "Si to 2 Si and 2 Ta": 4, "Si to 1 Si": 2, "Si to 4 Si and 2 Ta": 1, "Si to 1 Si and 2 Ta": 1, "no bond to the slab": 1}, "contacts_of_bonding_length_between_copies": {"Si–Si": 20}, "it_rebuilds_the_face": "It moves atoms of the slab by up to about 1.6 Å."}, "search": "The learned potential PET-MAD began 18 scans and 40 guesses with the bonds half made, and refined the lowest. DFT tried 2 of its lowest paths, and a lower one may exist. Moves between sites are taken to be faster than the step.", "known_errors": ["Against 15 barriers of small molecules on Ru, Rh, Ir and NiAl, derived from measurements (three are those of functionals that match molecular beams, one of them RPBE), the mean absolute error was 0.41 eV (46% of the mean size) in rev-vdW-DF2, 0.50 (55%) in r²SCAN+rVV10, 0.35 (39%) in optB88-vdW and 0.16 (18%) in RPBE. On average rev-vdW-DF2 put the 7 from the gas 0.56 eV (77%) too low, the 5 splittings on the surface 0.29 eV (31%) too low and the 3 recombinations 0.28 eV (22%) too high. In rev-vdW-DF2, 29 differences between them of over 0.2 eV (0.87 on average) were 58% off, and 86% had the right sign. So rev-vdW-DF2 missed our pass mark (0.2 eV and 25%, with differences under 50% off and 85% right in sign). RPBE met it. Trends between faces are barely tested. No measured case had a halogen, a precursor or a large ligand, or was on Mo or a silicide.", "That check is of clean faces. Among spectators only two values were checked, water's binding among O on Ru and CO's barrier to burning among O on Rh (with 0.44 of a layer, against the measured 0.5), and the mean absolute error was 0.18 eV (20% of the mean size) in rev-vdW-DF2, 0.33 (37%) in r²SCAN+rVV10, 0.18 (21%) in optB88-vdW and 0.27 (30%) in RPBE. These are too few for a pass.", "A lower arrangement may exist. A fragment that is no step's reactant has seldom had such a start.", "Of 161 random states and tops on covered faces, a search twice as long from another seed found one lower by over 0.1 eV for 29 (18%), by 1.12 eV at most, and only a higher one for 25. It found one for 1 of the 2 that had none.", "In 14 random cases with no spin in the narrower cells, VASP's r²SCAN+rVV10 gave the saddles' heights over their two ends within 0.008 eV of this program's on average (1.0% of their mean size), and 0.04 eV at worst."], "outcome": "The top is a saddle that was converged on DFT's forces, with a negative curvature along its mode. DFT relaxations from its two sides gave the structures before and after it. Those could stop at 0.05 eV/Å, so either may be a shelf and no true minimum.", "top_above_the_reactants_eV": {"covered": {"rev-vdW-DF2": 0.32, "r²SCAN+rVV10": 0.38, "optB88-vdW": 0.39, "RPBE": 0.66, "range": "0.34 eV, 78% of their mean size (0.07 eV without RPBE)"}, "clean": {"rev-vdW-DF2": 0.14, "r²SCAN+rVV10": 0.1, "optB88-vdW": 0.31, "RPBE": -0.01}}, "top_above_the_free_molecule_eV": {"covered": {"rev-vdW-DF2": -0.38, "r²SCAN+rVV10": -0.3, "optB88-vdW": -0.43, "RPBE": 0.96, "range": "1.39 eV, 269% of their mean size (0.13 eV without RPBE)", "signs": "differ, but only by RPBE's"}, "clean": {"rev-vdW-DF2": -1.02, "r²SCAN+rVV10": -1.05, "optB88-vdW": -0.83, "RPBE": 0.05}}, "top_above_the_products_eV": {"covered": {"rev-vdW-DF2": 1.52, "r²SCAN+rVV10": 1.81, "optB88-vdW": 1.55, "RPBE": 1.98, "range": "0.46 eV, 27% of their mean size (0.29 eV without RPBE)"}, "clean": {"rev-vdW-DF2": 1.07, "r²SCAN+rVV10": 1.13, "optB88-vdW": 1.21, "RPBE": 0.8}}, "reaction_energy_eV": {"covered": {"rev-vdW-DF2": -1.2, "r²SCAN+rVV10": -1.43, "optB88-vdW": -1.16, "RPBE": -1.33, "range": "0.27 eV, 21% of their mean size (0.27 eV without RPBE)", "signs": "agree"}, "clean": {"rev-vdW-DF2": -0.92, "r²SCAN+rVV10": -1.03, "optB88-vdW": -0.91, "RPBE": -0.8}}, "rise_of_the_top_from_the_clean_face_eV": {"rev-vdW-DF2": 0.64, "r²SCAN+rVV10": 0.76, "optB88-vdW": 0.41, "RPBE": 0.91, "range": "0.50 eV, 74% of their mean size (0.35 eV without RPBE)", "signs": "agree"}, "rates": {"about": "By transition-state theory, at kT/h over the highest in free energy of the top and the two sides, with no tunnelling, diffusion or count of equivalent paths. Where two fragments meet, a constant is per site, and is to be multiplied by both coverages. The adsorbate's atoms vibrate harmonically on a rigid slab, with imaginary modes and those under 50 cm⁻¹ raised to that, which understates the entropy of what is loosely bound. They leave out the layer's own vibrations and the entropy of its arrangements.", "°C": [200, 300, 400], "forward": {"rev-vdW-DF2_zero_point_change_to_the_top_eV": -0.02, "rev-vdW-DF2_prefactor_over_the_top_at_300_°C_per_s": "1.8e+12", "log10_rate_constant_per_s": {"rev-vdW-DF2": [9.1, 9.6, 10.0], "r²SCAN+rVV10": [8.4, 9.1, 9.6], "optB88-vdW": [8.3, 9.0, 9.5], "RPBE": [5.4, 6.7, 7.5], "range": [3.7, 2.9, 2.5], "range_without_RPBE": [0.8, 0.6, 0.5]}}, "backward": {"rev-vdW-DF2_zero_point_change_to_the_top_eV": -0.01, "rev-vdW-DF2_prefactor_over_the_top_at_300_°C_per_s": "2.5e+12", "log10_rate_constant_per_s": {"rev-vdW-DF2": [-3.6, -0.8, 1.1], "r²SCAN+rVV10": [-6.8, -3.4, -1.1], "optB88-vdW": [-4.0, -1.1, 0.9], "RPBE": [-8.6, -4.9, -2.3], "range": [5.0, 4.1, 3.4], "range_without_RPBE": [3.2, 2.6, 2.2]}}, "from_the_gas": {"about": "Of an ideal gas that is trapped at every collision, and then either leaves or takes this step, on 15 sites a nm².", "collisions_per_site_and_s_at_10_Pa": [4800.0, 4400.0, 4000.0], "log10_chance_per_collision": {"rev-vdW-DF2": [-0.9, -1.4, -1.8], "r²SCAN+rVV10": [-1.8, -2.2, -2.4], "optB88-vdW": [-0.6, -1.1, -1.5], "RPBE": [-15.1, -13.2, -11.8], "range": [14.5, 12.1, 10.3], "range_without_RPBE": [1.2, 1.1, 0.9]}}}, "in_rev-vdW-DF2": {"apart": {"SiH2I2*": "no bond to the slab", "I*": "I to 1 Si", "SiH2I*": "Si to 1 Si"}, "along_the_path": {"before": {"eV_against_the_top_on_the_structures_mesh": -0.32, "parting_Si2–I5_Å": 2.47, "bonded": "no bond to the slab"}, "top": {"eV_against_the_top_on_the_structures_mesh": 0.0, "parting_Si2–I5_Å": 2.63, "bonded": "Si to 1 Si"}, "after": {"eV_against_the_top_on_the_structures_mesh": -0.85, "parting_Si2–I5_Å": 4.93, "bonded": "Si to 1 Si; I to 1 Si"}}, "at_the_top": {"bonds_to_the_slab_Å": {"Si2–Si(l)": [2.6]}, "own_bonds_Å": {"I1–Si2": 2.6, "Si2–H3": 1.5, "Si2–H4": 1.5, "Si2–I5": 2.63}, "bader_charge_e": -0.23, "bader_charges_e": {"I1": -0.43, "Si2": 1.87, "H3": -0.62, "H4": -0.63, "I5": -0.42}, "work_function_eV": {"the_layer_alone": 4.92, "with_it": 5.1}, "wavenumbers_cm-1": "41i 17 31 37 55 64 120 219 250 467 544 801 909 2068 2105", "structure_Å": "I1 0.00 0.00 2.97; Si2 -1.95 1.67 2.57; H3 -1.45 3.04 2.21; H4 -2.24 1.69 4.03; I5 -4.53 1.41 2.12; Si(l) -1.62 0.93 0.10"}}, "notes": ["SiH2I2* is bound differently on the clean face (I to 1 Si and 1 Ta; Si to 1 Si; I to 1 Ta), so the two faces' values are of unlike states.", "SiH2I2* is taken as it lands from the gas, with no full bond from its Si to the slab. A form with one may be much lower, and may be the one in which it lands on another face.", "In RPBE the reactant lies above the free molecule at this structure, so barriers and rates from that state mean little there."], "doubts": ["Some of these results are doubtful; see the notes after them."], "notes_on_the_results": {"doubts": ["In rev-vdW-DF2 3 of 5 starts of SiH2I2* on the clean face didn't stay as they were. The lowest of those became SiHI* + H* + I*, 0.74 eV below the given state, which may be short-lived.", "On PET-MAD 26 of 112 starts of SiH2I2* on the clean face broke up, so it may split as it lands. Its state is only the lowest that stayed whole.", "I* on the clean face moves an atom of the slab by 1.39 Å, so it doesn't simply lie on the face as that was cut."]}, "run_times": ["a search for a fragment's layers with the learned potential PET-MAD (120 atoms): 3,167 s on 16 vCPUs (AMD EPYC).", "anneals by molecular dynamics, and relaxations with a learned potential, and not DFT (105 atoms): 94 s on one shared H100.", "relaxations with a learned potential, and not DFT (105 atoms): 2 s on one shared H100.", "rev-vdW-DF2 relaxation of a slab in our DFT code, 4 runs (105 atoms): 73 to 184 s each on 16 vCPUs (AMD EPYC).", "rev-vdW-DF2 single point on a slab in our DFT code, with a search for lower electronic states, 4 runs (105 to 110 atoms): 32 to 478 s each on 16 vCPUs (AMD EPYC).", "a search for a fragment's poses with the learned potential PET-MAD (110 atoms): 1,155 s on 16 vCPUs (Intel Xeon).", "a search for a step's saddles with the learned potential PET-MAD (110 atoms): 2,489 s on 16 vCPUs (AMD EPYC).", "rev-vdW-DF2 search for a saddle and its ends in our DFT code, with the learned potential PET-MAD choosing the steps (110 atoms): 918 s on 16 vCPUs (AMD EPYC).", "r²SCAN+rVV10 single point on a slab in our DFT code, with a search for lower electronic states, 2 runs (105 to 110 atoms): 359 to 628 s each on 16 vCPUs (Intel Xeon).", "optB88-vdW single point on a slab in our DFT code, with a search for lower electronic states, 2 runs (105 to 110 atoms): 74 to 138 s each on 16 vCPUs (AMD EPYC, Intel Xeon).", "RPBE single point on a slab in our DFT code, with a search for lower electronic states, 2 runs (105 to 110 atoms): 77 to 79 s each on 16 vCPUs (AMD EPYC).", "rev-vdW-DF2 force constants of an adsorbate by finite differences in our DFT code (110 atoms): 2,223 s on 16 vCPUs (Intel Xeon)."]}